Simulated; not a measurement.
{"formula": "CaPdH3", "space_group": "Pm-3m", "property": "electric field gradients and quadrupole couplings", "method": {"name": "r²SCAN", "program": "dft", "known_error": "In our tests on 74 crystals, 83 quadrupole couplings of various elements lay typically 10% from the measured ones, and within 25% four times in five, though small ones can be far off."}, "notes": ["The gradients are for atoms at rest. Vzz is the tensor's principal value of largest size. A coupling is the size of eQVzz/h, for the isotope's tabulated quadrupole moment Q (Stone, IAEA, INDC(NDS)-0833, 2021).", "Our tests had no ²H."], "values": {"sites": {"Ca": {"Vzz_1e21_V_per_m2": 0.0}, "Pd": {"Vzz_1e21_V_per_m2": 0.0}, "H": {"Vzz_1e21_V_per_m2": 0.46, "asymmetry": 0.0, "Vzz_axis": "along ⟨100⟩ (towards a neighbouring Pd)", "isotope": "2H", "quadrupole_coupling_size_MHz": 0.032, "highest_NQR_line_MHz": 0.024}}}, "structure": {"cell": {"a": 3.7}, "sites": [["Ca", "1a", 0, 0, 0], ["Pd", "1b", 0.5, 0.5, 0.5], ["H", "3c", 0, 0.5, 0.5]], "relaxed_in": "r²SCAN", "starting_structure": "a calculated one from the Materials Project"}, "ground_state": {"method": "r²SCAN", "program": "dft", "energy_above_hull_meV_per_atom": 0, "magnetic_order": "none"}, "notes_on_the_results": {"notes": ["Among the atoms of H, Vzz lies along 3 different directions."]}, "run_times": {"this_property": ["r²SCAN single point with electric field gradients, 2 runs (5 atoms): 2 s (3,456 k-points) and 5 s (8,788 k-points) on 4 vCPUs."]}}